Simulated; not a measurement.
{"material": "amorphous Ge₂₄Si₁₆Sb₁₅Te₄₅", "nominal_atomic_percent": {"Ge": 24.0, "Sb": 15.0, "Si": 16.0, "Te": 45.0}, "how_its_cells_were_made": "A learned potential (a NEP) cooled 6 melts of about 100 atoms (starting temperature 1200 K) at 0.7 K/ps, under 0.3 GPa, and another, PET-MAD, annealed them. VASP, in r²SCAN+rVV10 without spin, then relaxed each glass's atoms and volume at 0 K. The melts were cooled under a load, which was chosen to bring six trial glasses near their measured densities. So fast a quench leaves more disorder than a real glass has, and the composition may really crystallise or unmix.", "cell": "Number 1 of 6. One cell's values scatter about the glass's.", "atoms_in_the_cell": {"Ge": 24, "Sb": 14, "Si": 16, "Te": 44}, "structure": {"method": "A learned potential's quench, last relaxed in r²SCAN+rVV10 by our DFT code.", "cubic_cell_side_angstrom": 14.571, "positions_angstrom": {"Ge": [[12.69, 14.57, 0.59], [10.59, 11.78, 2.26], [6.19, 7.43, 8.58], [7.1, 11.18, 7.11], [4.83, 6.77, 6.56], [14.12, 10.34, 8.1], [7.6, 12.79, 9.08], [13.76, 7.35, 10.73], [8.43, 5.27, 6.07], [6.44, 1.12, 6.78], [14.03, 2.04, 11.96], [13.02, 5.28, 9.43], [9.51, 7.6, 5.38], [11.66, 13.45, 8.92], [0.58, 10.29, 5.82], [11.71, 11.42, 13.4], [0.55, 14.29, 8.22], [6.75, 11.88, 0.51], [6.0, 4.84, 5.66], [2.64, 8.28, 3.49], [9.07, 12.49, 5.93], [13.94, 1.95, 8.36], [5.14, 3.14, 7.23], [0.74, 9.1, 9.83]], "Sb": [[11.56, 9.59, 8.02], [2.76, 11.13, 0.19], [0.38, 7.66, 4.95], [1.46, 0.12, 12.23], [3.79, 11.98, 9.65], [5.9, 13.25, 11.16], [13.06, 13.87, 4.66], [10.8, 14.51, 6.62], [2.01, 10.71, 11.54], [5.68, 12.59, 3.82], [2.21, 1.31, 4.77], [14.01, 1.98, 4.14], [3.98, 0.12, 2.52], [14.33, 12.43, 11.78]], "Si": [[8.02, 13.78, 4.15], [2.79, 7.33, 14.28], [4.47, 8.56, 5.04], [9.43, 13.9, 2.3], [6.9, 1.84, 0.9], [3.34, 6.61, 1.86], [6.65, 4.65, 14.05], [14.0, 4.93, 14.25], [12.16, 7.2, 2.01], [6.93, 5.46, 9.79], [2.67, 8.45, 8.63], [13.83, 12.48, 9.2], [5.86, 1.91, 2.99], [13.82, 7.0, 13.14], [7.47, 1.42, 4.66], [5.25, 4.18, 3.41]], "Te": [[11.89, 7.13, 6.74], [2.6, 10.91, 2.99], [5.02, 3.8, 9.76], [0.61, 3.59, 10.01], [11.13, 1.18, 2.45], [2.75, 4.53, 3.23], [5.29, 2.56, 13.64], [2.42, 6.27, 7.47], [13.06, 12.04, 1.28], [10.56, 10.73, 4.66], [11.62, 8.88, 10.74], [13.92, 5.34, 2.15], [8.24, 8.99, 8.38], [7.06, 11.11, 12.48], [11.34, 14.17, 13.0], [11.88, 3.68, 13.82], [8.12, 14.27, 0.11], [4.67, 9.03, 14.23], [0.65, 8.62, 14.47], [2.81, 5.74, 12.35], [11.13, 4.69, 11.28], [9.87, 12.25, 10.42], [9.32, 3.12, 4.73], [1.54, 3.57, 13.83], [4.91, 13.64, 6.44], [1.15, 13.35, 5.81], [8.22, 0.77, 8.64], [5.92, 6.13, 1.68], [13.3, 9.12, 3.17], [13.26, 3.52, 6.38], [7.28, 6.32, 12.23], [4.53, 8.47, 10.32], [2.54, 2.91, 6.97], [4.39, 13.45, 14.43], [11.98, 1.32, 9.98], [3.19, 10.18, 6.73], [9.97, 6.49, 2.91], [8.64, 3.66, 0.67], [9.41, 10.49, 0.4], [2.78, 0.1, 9.55], [8.99, 4.59, 8.63], [0.55, 0.82, 0.74], [11.6, 7.73, 14.14], [6.64, 9.3, 4.21]]}}, "density": {"method": "The volume that VASP's r²SCAN+rVV10 gave after the learned potential's quench.", "known_error": "It was about 4% under the measured density in 32 chalcogenide glasses and films.", "g_per_cm3": 5.11}, "thermal_conductivity": {"method": "Calculated by the harmonic theory of Allen and Feldman, in r²SCAN+rVV10 without spin, by our plane-wave PAW DFT code. That relaxed the cell's atoms again at its volume, to 0.003 eV/Å, and found its force constants by perturbation theory, at 300 eV and Γ. They were interpolated to 4×4×4 wavevectors. The long-ranged forces of the Born charges are left out in this cell, where the filled and empty levels at that k-point, which may be a defect's, lie within 0.5 eV, and the levels there are smeared by 0.05 eV. A mode's diffusivity sums its couplings to the others by the heat flux, and we gave that sum's delta function a Gaussian's standard deviation of 0.36 meV, which is four spacings of the lower half of the modes. The modes have Bose–Einstein statistics, and the structure is frozen at every temperature. Anharmonicity, the long free paths of sound waves, any electrons' heat and a film's interfaces are left out.", "known_error": "It usually reads low, and it failed its check on changes. For about 35 chalcogenide glasses and films at room temperature, it gave a median of about 0.75 of the measured value, and 0.6 to 1.15 for eight in ten. Most bulk selenides read about 0.7, as did Ge₂Sb₂Te₅, the best-measured film, while one laboratory's films and two Te-rich glasses mostly read high. It followed the changes among bulk Ge–Ga–Se glasses, but among like tellurides it did worse than assuming none. Other temperatures are unchecked, and many such glasses soften or crystallise below 600 K.", "at_300_k_w_per_m_k": 0.143, "along_x_y_and_z_at_300_k_w_per_m_k": [0.14, 0.138, 0.15], "by_temperature_w_per_m_k": {"100 K": 0.134, "150 K": 0.139, "200 K": 0.141, "250 K": 0.142, "300 K": 0.143, "400 K": 0.144, "500 K": 0.144, "600 K": 0.144}}, "run_times": ["r²SCAN+rVV10 relaxation, perturbation theory and Allen–Feldman sums in our DFT code (98 atoms): 826 s on 16 vCPUs (AMD EPYC)."]}